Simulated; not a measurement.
{"formula": "Ag3In(PO4)2", "space_group": "C2/m", "property": "a calculation that gave no result", "of": {"calculation": "a search for hops in a learned potential", "settings": {"ion": "Ag", "by": "interstitial"}}, "method": {"name": "a search for hops in a learned potential, for the crystal as relaxed in r²SCAN", "program": "UPET 0.3.1, and the DFT code"}, "notes": ["The remaining notes are on the crystal's structure and ground state.", "r²SCAN puts Cu's and Ag's filled d levels too high, so such a compound's gap is typically 0.8 to 1.5 eV too narrow, and can close."], "structure": {"cell": {"a": 8.73, "b": 5.52, "c": 7.36, "beta": 94.53}, "sites": [["Ag", "2a", 0, 0, 0], ["Ag", "4i", 0.3378, 0, 0.8298], ["In", "2c", 0, 0, 0.5], ["P", "4i", 0.3386, 0, 0.2926], ["O", "4i", 0.2384, 0, 0.4528], ["O", "4i", 0.2415, 0, 0.109], ["O", "8j", 0.0544, 0.274, 0.7032]], "relaxed_in": "r²SCAN", "starting_structure": "a calculated one from the Materials Project"}, "ground_state": {"method": "r²SCAN", "program": "dft", "energy_above_hull_meV_per_atom": 5, "magnetic_order": "none"}, "notes_on_the_results": {"notes": ["No barrier is given for interstitial Ag, since the search in the learned potential failed to reach the saddle of a hop that may decide the barrier, and a second search, in PET-OMat, gave no sound path either. So DFT had no sound path to calculate. The search ran in the learned potential PET-MAD, in a supercell of 56 atoms that repeats every 9.2 Å, with the crystal's lattice held. The interstitial and its saddles were then relaxed again in a cell of 280 atoms (15.6 Å), whose energies are given. The potential has no notion of charge. In PET-MAD the perfect supercell is slightly unstable: relaxed from small random shifts, its atoms end up to 0.27 Å from their sites, and its energy falls by 1.4 meV per atom, or 0.08 eV in all. The hops are those of the distorted supercell, with one of each kind standing for the rest. The interstitial can rest in several forms. Form A is spread out, with 4 Ag atoms off their sites in place of 3, whose sites span 5.52 Å. Form B, which is 0.17 eV lower, is a pair of Ag atoms 2.66 Å apart that share one Ag1 site. Form C, which is 0.02 eV higher, is spread out, with 3 Ag atoms off their sites in place of 2, whose sites span 3.29 Å. Energies are counted from the interstitial's lowest form. The interstitial's lowest hops are one from form A to form C, in which 4 atoms move together, by 2.31, 1.49, 1.41 and 1.34 Å, with its saddle at 0.19 eV in the smaller cell; one from form B to form A, in which 2 atoms move together, by 1.47 and 1.05 Å, at 0.24 eV (0.08 in the smaller cell); one from form A to form C, in which 6 atoms move together, by 1.93, 1.47, 1.27, 1.16, 1.05 and 0.79 Å, at 0.52 eV (0.35 in the smaller cell). A saddle that is given only for the smaller cell couldn't be followed into the larger. Of 40 candidate hops, 4 were followed to a saddle, and 1 of those proved to be several hops in a row. As the potential relaxes them, without DFT, the hops that it followed to a saddle cross the crystal in the ab plane at 0.52 eV, which is at best an upper limit. That figure doesn't count as a value. Halfway along, and roughly relaxed by the potential in the smaller cell, one hop whose saddle wasn't reached lies at 0.14 eV. The search broke down there, so that is no result. Every barrier, place, length and energy here, but the perfect crystal's, comes from structures that the learned potential relaxed and DFT didn't. Fixed settings of the search for hops, unless a run says otherwise: BFGS relaxes the defect's forms to 0.015 eV/Å or for 150 steps, whichever comes first. A band starts with 5 to 9 images between its ends, and has springs of 1 eV/Å² and the improved tangent. FIRE moves it to 0.3 eV/Å or for 25 steps, and then, with its top image climbing and looser limits for the others, to 0.04 eV/Å or for 80 steps. A band that passes a resting place is split there. A top image that hasn't settled is then moved on its own, by BFGS. A hop is given up if its ends relax to other places, if over 0.12 eV/Å is left on its top image, or if an atom jumps over 2.2 Å between images. In a larger cell BFGS relaxes each form and saddle to 0.01 eV/Å or for 110 steps, with a saddle kept from moving along its band. Any band still running 120 minutes into the search is stopped, and so is any relaxation at 180 minutes. Within one search, any second potential only recalculates the energies, with no atom moved, and its figures aren't given here.", "In hindsight, the atoms don't move in step in the hops whose moves are 2.31, 1.49, 1.41 and 1.34 Å; and 1.93, 1.47, 1.27, 1.16, 1.05 and 0.79 Å, though they're said to move together. At the top of each path, at least one of them has under a third of the fastest one's pace, for the length of its move."]}, "run_times": {"this_calculation": ["The learned potential PET-MAD, relaxations and nudged elastic bands for an interstitial's hops (57 atoms, at least 4 paths, minima and saddles relaxed again with 281 atoms): 34 min on 16 vCPUs (Intel Xeon).", "The learned potential PET-OMat, relaxations and nudged elastic bands for an interstitial's hops, unfinished (57 atoms): 70 s on 16 vCPUs (AMD EPYC).", "Together these used 9.4 vCPU-hours."]}}